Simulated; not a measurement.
{"formula": "Ba2SiSe4", "space_group": "P2_1/m", "property": "point defect", "of": {"defect": "Br on Se's site", "site": ["Se", "2e", 0.6444, 0.25, 0.9534]}, "method": {"name": "r²SCAN+rVV10 supercell at one k-point, searched from several starting structures in PBEsol, corrected for its size, and set against HSE06's band edges", "program": "VASP 6.6.1, with our DFT code for the band edges and the permittivity, and pydefect 0.10.1 for the correction", "known_error": "Twenty donors' levels were 0.15 eV from measured ones on average, but the seven deeper than 0.1 eV were 0.4 off and the worst 1.4; formation energies were 0.5 eV off for Schottky and Frenkel pairs, nearly all in halides, and a like calculation of neutral oxygen vacancies was 0.8 eV off."}, "notes": ["The remaining notes are on the crystal's structure and ground state.", "The gap in r²SCAN+rVV10 is typically 20 to 30% too narrow, by our tests."], "caution": "Some of these results are doubtful; see the notes after them.", "values": {"host_band_gap_eV": 3.25, "stable_charges": [1, 0, -1], "transition_levels": [{"charges": "+1/0", "above_valence_band_eV": 1.88, "below_conduction_band_eV": 1.37}, {"charges": "0/-1", "above_valence_band_eV": 2.02, "below_conduction_band_eV": 1.23}], "formation_energy_with_fermi_level_at_valence_band_top_eV": {"+1": -0.38, "0": 1.5, "-1": 3.52}, "formation_energy_with_fermi_level_in_mid_gap_eV": 1.25, "growth_for_these_energies": {"favours_the_defect": "most", "chemical_potentials_from_elements_at_0_K_eV": {"Br": -1.62, "Se": -0.79}, "in_equilibrium_with": ["elemental Si", "solid BaBr₂ from the Materials Project"]}, "unpaired_electrons": {"+1": 0, "0": 1, "-1": 0}, "capture_of_a_carrier": {"charge_before": 0, "captures": "hole", "zero_phonon_line_eV": 1.88, "relaxation_energy_eV": 1.15, "mean_phonon_energy_meV": 20, "huang_rhys_factor": 57.3, "classical_barrier_to_nonradiative_capture_eV": 0.11, "emission_peak_if_radiative_eV": 0.73, "emission_width_at_300_K_eV": 0.59}}, "structure": {"cell": {"a": 6.878, "b": 7.03, "c": 9.194, "beta": 109.24}, "sites": [["Ba", "2e", 0.2088, 0.25, 0.0415], ["Ba", "2e", 0.2956, 0.25, 0.5813], ["Si", "2e", 0.8007, 0.25, 0.2148], ["Se", "2e", 0.589, 0.25, 0.3595], ["Se", "2e", 0.6444, 0.25, 0.9534], ["Se", "4f", 0.0112, 0.5052, 0.277]], "relaxed_in": "r²SCAN+rVV10", "starting_structure": "a calculated one from the Materials Project"}, "ground_state": {"method": "r²SCAN+rVV10", "program": "our DFT code", "energy_above_hull_meV_per_atom": 0, "magnetic_order": "none"}, "notes_on_the_results": {"notes": ["Charges from +1 to −1 were calculated, in a supercell of 56 atoms whose images lie 11.8 Å apart. There, at one mean-value k-point, away from Γ, VASP relaxed twelve defect structures with PBEsol, and then, with r²SCAN+rVV10, the best at each charge that the defect held. A relaxation stops, often at its first step in the second functional, once it is predicted to gain under 4 meV more in the first or 8 meV in the second, and that gain is counted. One that runs out of steps may have up to 50 meV left. The size correction (after Kumagai and Oba) uses a static permittivity of 10.3 to 18.2 by axis. Of three sites it is on the one that is lowest at a charge of +1, by 0.02 and 0.07 eV in PBEsol. Its other charges were started only there, and on another site its levels may differ.", "Aligned by the mean electrostatic potential, HSE06's valence-band top lies 0.31 eV below r²SCAN+rVV10's, and its conduction-band bottom 0.18 eV above r²SCAN+rVV10's, whose gap is 2.76 eV with the supercell's settings. Unless it is said below, a deep level stays put while those edges move, so its depth changes by that edge's shift.", "At a charge of +1, it has 1 Si at 2.47 Å and 1 Ba at 3.40 Å, where Se had 1 Si at 2.29 Å and 1 Ba at 3.35 Å. At a charge of 0, with one unpaired electron and 61% of the atoms' spin on one Si and one Se, it has 1 Si at 3.06 Å, 5 Ba at 3.19 to 3.74 Å and 2 Se at 3.73 Å, where Se had 1 Si at 2.29 Å and 4 Ba at 3.35 to 3.70 Å, and lies 0.6 Å off the site. At a charge of −1, it has 5 Ba at 3.11 to 3.69 Å, 1 Si at 3.18 Å and 2 Se at 3.57 Å, where Se had 1 Si at 2.29 Å and 4 Ba at 3.35 to 3.70 Å, and lies 0.9 Å off the site.", "At a charge of 0 the defect can capture a hole from the valence-band top, which frees 1.88 eV. The atoms then move, by 9.2 amu^½ Å in mass-weighted distance, and give 1.15 eV to phonons, so the emission peaks at 0.73 eV. Of that relaxation, 0.18 eV is the correction for the cell's size, mostly for the ions' polarisation beyond it. The motion and its forces are only those within the cell. By the forces that set off that motion, the phonons' mean energy is 20 meV, and so the Huang–Rhys factor is 57. That makes the band 0.36 eV wide at half its height in the cold, and 0.59 eV at 300 K. The two states' parabolas cross 0.11 eV up, which is the classical barrier to capture without light. Any error in HSE06's gap passes into these energies. Stiff modes rule the phonons' mean energy, so the Huang–Rhys factor is a lower bound. The hole is taken from its band's edge, though by this method it first traps itself in this crystal, by 0.23 eV, which would lower the zero-phonon line by as much. In our tests in GaN, this method's emission peaks were 0.15 to 0.9 eV too low.", "Br₂ is taken as no richer than at 1000 K and 1 bar, and all else is at 0 K. With the Fermi level less than 0.38 eV above the valence-band top its energy is below zero, so it would form until it had pushed the Fermi level back.", "The charge 0 is stable by only 0.07 eV, which is within this method's error, so it may not be stable at all. Only the nearest neighbours are listed, so longer bonds may be left out. HSE06 often makes so wide a gap too narrow, by a few tenths of an eV or, in the widest, by over 2 eV, so levels may lie further from one edge or both than is given, and one just inside the true gap may be missed. The edges' error also passes into the formation energies of charged states, and of those with a shallow or localised carrier.", "The remaining notes are on the crystal's structure and ground state.", "Learned potentials relaxed some other structures of this formula and put them higher, and DFT didn't calculate them, so one may still be lower."]}, "run_times": {"this_property": ["Our DFT code, r²SCAN single point, 2 runs (14 atoms): 5 s (24 k-points) and 21 s (96 k-points) on 4 vCPUs.", "Our DFT code, r²SCAN single point with band energies, 4 runs (14 atoms): from 14 s (24 k-points, bands at 11 k-points) to 31 s (24 k-points, bands at 75 k-points) on 4 vCPUs, summing to 90 s.", "Our DFT code, HSE06 single point with band energies (14 atoms, 24 k-points, bands at 1 k-point): 2.8 min on 16 vCPUs (AMD EPYC).", "Our DFT code, r²SCAN DFPT Γ-point phonons, permittivity and Born charges with their ground state (14 atoms, 36 k-points, 96-point k-mesh for the density and further k-points of its own for the field's response): 2.9 min on 16 vCPUs (AMD EPYC).", "pydefect, finite-size charge corrections, 13 runs: 2 to 3 s each on 4 vCPUs (AMD EPYC), summing to 32 s.", "Its runs, timed or not, include those on the perfect crystal, and any on an element, but not those behind its hull of competing phases."]}}